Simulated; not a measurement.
{"formula": "GeI2", "space_group": "P-3m1", "property": "relaxed structure and formation energy", "method": {"name": "r²SCAN+rVV10", "program": "our DFT code", "known_error": "On layered crystals in our tests, it missed measured formation enthalpies by 0.08 eV per atom and volumes by 1.9% on average. Its competing phases and elements may have used one too. Put on one zero, their energies agreed within 0.13 meV per atom in nine of ten, but about one magnetic run in fifty ended in another state."}, "notes": ["A learned potential took the relaxation's first steps, and DFT finished it. No distortion of lower symmetry was looked for, except any that an order of spins or orbitals brings, so the crystal may be unstable against one.", "The values with spin–orbit coupling rest on a further run, with no atom moved. All the others leave it out. In our tests on six compounds, our DFT code and VASP differed by 0.01 eV per atom on average in the coupling's effect on the formation energy.", "The hull is built from a list of measured and predicted phases of these elements, in the same method. Most of those were relaxed by a learned potential and then loosely by DFT, which in a few left the potential's cell as it was.", "The gap of a halide in r²SCAN+rVV10 is typically 25 to 35% too narrow, by our tests.", "With spin–orbit coupling a gap in r²SCAN+rVV10 is usually too narrow, so it needn't be nearer the real one than the gap without."], "structure": {"cell": {"a": 4.223, "c": 6.895}, "sites": [["Ge", "1a", 0, 0, 0], ["I", "2d", "1/3", "2/3", 0.2534]], "relaxed_in": "r²SCAN+rVV10", "before_relaxation": {"source": "a calculated one from the Materials Cloud three-dimensional crystals database, as copied in the data set Massive Atomic Diversity", "space_group": "P-3m1", "cell": {"a": 4.191, "c": 6.873}, "sites": [["Ge", "1a", 0, 0, 0], ["I", "2d", "1/3", "2/3", 0.252]]}}, "values": {"formation_energy_eV_per_atom": -0.309, "energy_above_hull_meV_per_atom": 0, "cohesive_energy_eV_per_atom": 2.63, "band_gap_eV": 2.19, "gap_is_direct": false, "least_direct_gap_eV": 2.21, "density_g_per_cm3": 5.09, "volume_Å3_per_atom": 35.5, "magnetic_order": "none", "formation_energy_with_spin_orbit_eV_per_atom": -0.295, "band_gap_with_spin_orbit_eV": 2.05, "least_direct_gap_with_spin_orbit_eV": 2.05, "dimensions_of_bonding": 2, "is_polar": false, "nearest_neighbours_Å": {"Ge–I": 3.0}, "neighbours": {"Ge": "6 I at 3.00 Å [GeI₆ octahedron]", "I": "3 Ge at 3.00 Å"}, "lowest_mixture_of_other_formulas": [{"formula": "GeI3", "space_group": "R-3", "share_of_atoms": 0.889, "formation_energy_eV_per_atom": -0.3, "structure_is_by_analogy": true}, {"formula": "Ge", "share_of_atoms": 0.111}], "energy_above_that_mixture_meV_per_atom": -42}, "measured": ["Measured: band gap 2.59 eV (optical measurement).", "Measured: cohesive energy 2.31 eV per atom (heats of formation).", "Measured: formation enthalpy -92 kJ/mol (298 K).", "Measured on GeI2 (P-6m2): volume 32.94 Å³/atom (diffraction)."], "notes_on_the_results": {"notes": ["Through its 6 I, Ge shares edges with 6 Ge.", "The strongest bonds, judged by their lengths, form layers, and the shortest contact between those is I–I at 4.18 Å.", "The formation energy is relative to diamond Ge and solid I₂.", "Another structure of this formula, in space group R-3m, is level with the crystal, and has nearly the same volume.", "The relaxed crystal is itself among the listed phases.", "No moments survive from a start with parallel spins.", "The band gap is indirect, from a point near k = (0.1, 0, 0.42) to A. At their nearest, the two edges' k-points lie 0.19 Å⁻¹ apart. The least direct gap lies at A. Here k is in the reciprocal axes of the conventional cell."]}, "run_times": {"relaxation_and_ground_state": ["Our DFT code, r²SCAN+rVV10 single point, 2 runs (3 atoms): 5 s (108 k-points, spin-polarised) and 5 s (75 k-points) on 4 vCPUs.", "Our DFT code, r²SCAN+rVV10 relaxation, 2 runs (3 atoms): 8 s (108 k-points, 6 steps) and 9 s (450 k-points, 4 steps) on 4 vCPUs (Intel Xeon 6975P-C).", "Our DFT code, r²SCAN+rVV10 single point with band energies, 4 runs (3 atoms, 144 k-points): from 4 s (bands at 33 k-points) to 7 s (bands at 70 k-points) on 4 vCPUs (AMD EPYC), summing to 22 s.", "Our DFT code, r²SCAN+rVV10+SOC single point with band energies (3 atoms, 75 k-points, bands at 10 k-points): 8 s on 4 vCPUs (AMD EPYC).", "Our DFT code, r²SCAN+rVV10+SOC single point with band energies (3 atoms, 75 k-points, with a search for the band edges over many further k-points): 5 s on 16 vCPUs (AMD EPYC).", "Together these used 5.1 vCPU-minutes."]}}